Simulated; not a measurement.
{"formula": "CaTe", "space_group": "P6_3/mmc", "property": "refractive index and optical absorption", "method": {"name": "r²SCAN+rVV10 by independent particles, moved to HSE06's gap, without excitons, local fields, phonons or spin–orbit coupling", "program": "dft", "known_error": "In our tests on 54 crystals with direct gaps over 1.2 eV, it missed the refractive index measured below the gap by 3% on average, while Abbe numbers were about a quarter too high, and absorption near the edge was often only half the measured."}, "notes": ["If p, d or f levels of Te form a band edge, spin–orbit coupling mixes them, which can brighten a weak or forbidden transition, though not one that parity forbids, and can shrink the spread between polarisations.", "The onsets share the error of HSE06's gap. In our tests on 150 semiconductors to which it gave 1 to 4 eV, HSE06 missed the measured gap by 0.3 eV on average, and was up to about 1 eV too narrow in ionic ones.", "The remaining notes are on the crystal's structure and ground state.", "The gap in r²SCAN+rVV10 is typically 20 to 30% too narrow, by our tests.", "With spin–orbit coupling a gap in r²SCAN+rVV10 is usually too narrow, so it needn't be nearer the real one than the gap without."], "caution": "Some of these results are doubtful; see the notes after them.", "structure": {"cell": {"a": 4.43, "c": 7.601}, "sites": [["Ca", "2a", 0, 0, 0], ["Te", "2c", "1/3", "2/3", 0.25]], "relaxed_in": "r²SCAN+rVV10", "starting_structure": "a calculated one from the Alexandria database"}, "values": {"refractive_index_at_long_wavelengths": 2.4, "electronic_permittivity": 5.78, "refractive_index_at_589_nm": 2.57, "refractive_index_at_589_nm_by_polarisation": {"across c": 2.57, "along c": 2.59}, "birefringence_at_long_wavelengths": 0.025, "birefringence_at_589_nm": 0.02, "abbe_number": null, "onset_of_direct_absorption_at_1_per_μm_eV": 3.11, "onset_above_band_gap_eV": 0.68, "onset_of_direct_absorption_at_10_per_μm_eV": 3.56, "direct_absorption_at_589_nm_per_μm": 0, "efficiency_of_an_ideal_solar_cell_0.5_μm_thick_by_direct_absorption_percent": 3.5}, "ground_state": {"method": "r²SCAN+rVV10", "program": "dft", "energy_above_hull_meV_per_atom": 42, "magnetic_order": "none"}, "notes_on_the_results": {"notes": ["Every transition is moved up by 0.52 eV, which makes the least direct gap 2.84 eV, as in HSE06. The band gap in HSE06 is 2.43 eV, and without phonons nothing is absorbed between the two.", "The transition across r²SCAN+rVV10's least direct gap, at Γ, is weak: its Kane energy 2|p|²/m is 0.90 eV, as a mean over polarisations (1.4 across c and 0.00 along c). That is summed over the 2 transitions within about 0.03 eV of the lowest. The first transition at that point whose mean Kane energy is 1 eV or more lies 0.33 eV higher.", "Some polarisation reaches 1 per μm at 3.01 eV, and at 3.17 eV all of them do, a spread of 0.17 eV. By axis, it is first reached at 3.01 eV across c and 3.17 eV along c.", "Up to 10 eV, the mean ε₂, smoothed by 0.1 eV, has peaks of 12 at 5.0 eV and 9.6 at 6.2 eV.", "The mean index rises by 0.1507 from 656 to 486 nm, for an Abbe number of 10.5, which doesn't count, since with phonons the crystal would absorb some of that light across its indirect gap.", "Sunlight (AM1.5G) offers 7.2 mA/cm² above the band gap of 2.43 eV, of which a film 500 nm thick on a mirror, with no reflection at its front, absorbs 1.8 by direct transitions. With only the radiative loss of a perfect absorber with that gap, a film's efficiency would be 3.5%. With so indirect a gap a real film also absorbs with a phonon's help, as silicon does, and could be far more efficient.", "Spin–orbit coupling, which is left out, narrows the least direct gap by 0.31 eV, and may move the onsets by as much. A solar cell's efficiency could be far from this one.", "The remaining notes are on the crystal's structure and ground state.", "The crystal lies 42 meV per atom above another structure of this formula, a measured one (COD 9008608) in space group Fm-3m."]}, "run_times": {"this_property": ["HSE06 single point with band energies (4 atoms, 75 k-points, bands at 1 k-point): 9 s on 16 vCPUs (AMD EPYC).", "r²SCAN+rVV10 single point with independent-particle optics (4 atoms, 196 k-points, 60 bands, k·p interpolation between the k-points): 28 s on 4 vCPUs (AMD EPYC).", "r²SCAN+rVV10 single point with independent-particle optics (4 atoms, 196 k-points, 1 k-point for the optics, 19 empty bands): 10 s on 4 vCPUs (AMD EPYC).", "Together these used 4.9 vCPU-minutes."]}}